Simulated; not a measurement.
{"series": "H going under ε-TaN(10-11)", "what_changes": "the coverage", "about": "These values are gathered from the members' own records, and the series may have further members that aren't given here. A pair of members is compared in the methods that have both. The methods disagree on it if two put it in opposite orders, each by more than any stated margin, and it's otherwise too close to tell if one is within that margin. Signs are counted likewise. A percentage is null where the mean size is within the margin. Agreement between methods doesn't show that they're right.", "quantities": [{"quantity": "the shallow state's energy over that on the face, in eV", "methods_and_checks": ["Plane-wave PAW DFT in VASP 6.6.1, with its usual datasets at 450 eV. rev-vdW-DF2 made the structures, from the proposals of the learned potential PET-MAD. RPBE, BEEF-vdW and r²SCAN+rVV10 are single points on those, with all lengths scaled to each one's own lattice. The face is an ideal one, in a small cell with no other defect, and energies are electronic unless they say otherwise. The shallow zone is the first 2 to 3 Å under the face, and the deep one the next as many. The values are for one atom going under, while any others stay on the face. Our check against measurements, mostly quoted ones, had only lone atoms in pure metals, with no halogen and only two on a lattice site. It added the interstitials' zero-point energies. For the deepest H's energy against the enthalpy of solution in the bulk, in 14 cases (H), rev-vdW-DF2 was off by a mean 0.11 eV (24% of their mean size), and by 21% in the changes between them, which met our mark. The first figure is 42% in RPBE, 52% in BEEF-vdW and 23% in r²SCAN+rVV10. For the face's state against the deepest, beside the enthalpy of segregation, in 15 cases (C, S, Si and H), rev-vdW-DF2 was off by a mean 0.29 eV (23% of their mean size), and by 56% in the changes between them, which missed our mark. The first figure is 25% in RPBE, 25% in BEEF-vdW and 30% in r²SCAN+rVV10. Those on a lattice site were off by 0.70 eV (50%) and 0.75 eV (79%), against measurements that we had marked beforehand as weak. For the barriers against measured ones, most of which are of diffusion in the bulk and were set beside the inner hop's, in 15 cases (C, H, N and O), rev-vdW-DF2 was off by a mean 0.24 eV (18% of their mean size), and by 34% in the changes between them, which missed our mark. The first figure is 17% in RPBE, 19% in BEEF-vdW and 19% in r²SCAN+rVV10."], "members": [{"member": "1.2 on each nm²", "note": "The top before the deep state is mainly a motion of other atoms than the one that goes in, so its prefactors are rough.", "rev-vdW-DF2": 1.32, "RPBE": 1.36, "BEEF-vdW": 1.39, "r²SCAN+rVV10": 1.36}, {"member": "9.5 on each nm²", "rev-vdW-DF2": 0.83, "RPBE": 0.91, "BEEF-vdW": 0.9, "r²SCAN+rVV10": 0.81}], "agreement": {"margin": 0.05, "all methods": {"on_each_member's_sign": {"agree": 2, "disagree": 0}, "on_each_pair's_order": {"agree": 1, "disagree": 0}}, "RPBE against rev-vdW-DF2": {"on_each_member's_sign": {"agree": 2, "disagree": 0}, "on_each_pair's_order": {"agree": 1, "disagree": 0}, "mean_difference": 0.06, "mean_absolute_difference_as_percent_of_the_mean_size": 5.6, "mean_absolute_difference_in_changes_between_members_as_percent_of_their_mean_size": 8.2}, "BEEF-vdW against rev-vdW-DF2": {"on_each_member's_sign": {"agree": 2, "disagree": 0}, "on_each_pair's_order": {"agree": 1, "disagree": 0}, "mean_difference": 0.07, "mean_absolute_difference_as_percent_of_the_mean_size": 6.5, "mean_absolute_difference_in_changes_between_members_as_percent_of_their_mean_size": 0.0}, "r²SCAN+rVV10 against rev-vdW-DF2": {"on_each_member's_sign": {"agree": 2, "disagree": 0}, "on_each_pair's_order": {"agree": 1, "disagree": 0}, "mean_difference": 0.01, "mean_absolute_difference_as_percent_of_the_mean_size": 2.8, "mean_absolute_difference_in_changes_between_members_as_percent_of_their_mean_size": 12.2}}}, {"quantity": "the deep state's energy over that on the face, in eV", "methods_and_checks": ["Plane-wave PAW DFT in VASP 6.6.1, with its usual datasets at 450 eV. rev-vdW-DF2 made the structures, from the proposals of the learned potential PET-MAD. RPBE, BEEF-vdW and r²SCAN+rVV10 are single points on those, with all lengths scaled to each one's own lattice. The face is an ideal one, in a small cell with no other defect, and energies are electronic unless they say otherwise. The shallow zone is the first 2 to 3 Å under the face, and the deep one the next as many. The values are for one atom going under, while any others stay on the face. Our check against measurements, mostly quoted ones, had only lone atoms in pure metals, with no halogen and only two on a lattice site. It added the interstitials' zero-point energies. For the deepest H's energy against the enthalpy of solution in the bulk, in 14 cases (H), rev-vdW-DF2 was off by a mean 0.11 eV (24% of their mean size), and by 21% in the changes between them, which met our mark. The first figure is 42% in RPBE, 52% in BEEF-vdW and 23% in r²SCAN+rVV10. For the face's state against the deepest, beside the enthalpy of segregation, in 15 cases (C, S, Si and H), rev-vdW-DF2 was off by a mean 0.29 eV (23% of their mean size), and by 56% in the changes between them, which missed our mark. The first figure is 25% in RPBE, 25% in BEEF-vdW and 30% in r²SCAN+rVV10. Those on a lattice site were off by 0.70 eV (50%) and 0.75 eV (79%), against measurements that we had marked beforehand as weak. For the barriers against measured ones, most of which are of diffusion in the bulk and were set beside the inner hop's, in 15 cases (C, H, N and O), rev-vdW-DF2 was off by a mean 0.24 eV (18% of their mean size), and by 34% in the changes between them, which missed our mark. The first figure is 17% in RPBE, 19% in BEEF-vdW and 19% in r²SCAN+rVV10."], "members": [{"member": "1.2 on each nm²", "note": "The top before the deep state is mainly a motion of other atoms than the one that goes in, so its prefactors are rough.", "rev-vdW-DF2": 1.5, "RPBE": 1.55, "BEEF-vdW": 1.55, "r²SCAN+rVV10": 1.54}, {"member": "9.5 on each nm²", "rev-vdW-DF2": 0.83, "RPBE": 0.91, "BEEF-vdW": 0.89, "r²SCAN+rVV10": 0.81}], "agreement": {"margin": 0.05, "all methods": {"on_each_member's_sign": {"agree": 2, "disagree": 0}, "on_each_pair's_order": {"agree": 1, "disagree": 0}}, "RPBE against rev-vdW-DF2": {"on_each_member's_sign": {"agree": 2, "disagree": 0}, "on_each_pair's_order": {"agree": 1, "disagree": 0}, "mean_difference": 0.065, "mean_absolute_difference_as_percent_of_the_mean_size": 5.6, "mean_absolute_difference_in_changes_between_members_as_percent_of_their_mean_size": 4.5}, "BEEF-vdW against rev-vdW-DF2": {"on_each_member's_sign": {"agree": 2, "disagree": 0}, "on_each_pair's_order": {"agree": 1, "disagree": 0}, "mean_difference": 0.055, "mean_absolute_difference_as_percent_of_the_mean_size": 4.7, "mean_absolute_difference_in_changes_between_members_as_percent_of_their_mean_size": 1.5}, "r²SCAN+rVV10 against rev-vdW-DF2": {"on_each_member's_sign": {"agree": 2, "disagree": 0}, "on_each_pair's_order": {"agree": 1, "disagree": 0}, "mean_difference": 0.01, "mean_absolute_difference_as_percent_of_the_mean_size": 2.6, "mean_absolute_difference_in_changes_between_members_as_percent_of_their_mean_size": 9.0}}}]}